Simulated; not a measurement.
{"formula": "KTbS2", "space_group": "R-3m", "property": "point defect", "of": {"defect": "interstitial H"}, "method": {"name": "DD-RSH-CAM supercell at one k-point, with the atoms held where r²SCAN+rVV10 left them after a search in PBEsol, and corrected for its size", "program": "VASP 6.6.1, with our DFT code for the band gap and the permittivities, and pydefect 0.10.1 for the correction", "known_error": "Hydrogen's levels were 0.13 eV from measured ones on average in eight semiconductors, though in wide gaps it came out deep where a shallow state is also seen."}, "notes": ["Charges from +1 to −1 were calculated, in a supercell of 48 atoms whose images lie 11.1 Å apart. There, at one mean-value k-point, away from Γ, VASP relaxed ten defect structures with PBEsol, and then, with r²SCAN+rVV10, the best at each charge that the defect held. A relaxation stops, often at its first step in the second functional, once it is predicted to gain under 4 meV more in the first or 8 meV in the second, and that gain is counted. One that runs out of steps may have up to 50 meV left. The size correction (after Kumagai and Oba) uses a static permittivity of 7.0 to 13.4 by axis.", "Only its likeliest places were calculated, so a lower one may have been missed. Only the nearest neighbours are listed, so longer bonds may be left out.", "The remaining notes are on the crystal's structure and ground state.", "Tb is calculated as trivalent, with its 4f electrons held in the core, so their moment and levels are left out. Its PAW file is pslibrary's, regenerated with an added f projector that was set by agreement with VASP.", "The gap in r²SCAN+rVV10 is usually too narrow, but the 4f levels that are left out, above all Pr's and Tb's, can really lie inside a wide gap, and make the real one narrower still."], "values": {"host_band_gap_eV": 3.95, "stable_charges": [1, -1], "transition_levels": [{"charges": "+1/-1", "above_valence_band_eV": 2.63, "below_conduction_band_eV": 1.32}]}, "structure": {"cell": {"a": 4.037, "c": 21.801}, "sites": [["K", "3a", 0, 0, 0], ["Tb", "3b", 0, 0, 0.5], ["S", "6c", 0, 0, 0.2351]], "relaxed_in": "r²SCAN+rVV10", "starting_structure": "a measured one from the Crystallography Open Database"}, "ground_state": {"method": "r²SCAN+rVV10", "program": "our DFT code", "energy_above_hull_meV_per_atom": 0, "magnetic_order_without_4f_moments": "none"}, "notes_on_the_results": {"notes": ["VASP then ran DD-RSH-CAM on four of the defect's structures and on the perfect cell, with the atoms held. Those are the states that were stable in r²SCAN or might become so, and the hybrid hasn't tested any other charge. The valence-band top is the perfect cell's highest level, moved by r²SCAN's step from its k-point to the true top, and the gap of 3.9 eV is DD-RSH-CAM's by our DFT code. The 4f electrons of Tb are held in the core, so any band edge, level or trapping that they would bring is left out. DD-RSH-CAM's share of exact exchange falls from 100% at short range to 22% at long range, which is the inverse of the crystal's electronic permittivity, and is half way between at 0.4 Å.", "As the Fermi level rises through the gap, the defect's charge goes from +1 to −1. (+1/−1) lies 2.63 eV above the valence-band top and 1.32 eV below the conduction-band bottom. It takes more than one electron at once (negative U), and there the charge 0 lies 0.72 eV higher.", "Counting from the valence-band top, the study from r²SCAN+rVV10's energies, in HSE06's gap of 3.2 eV, has (+1/−1) at 2.03 eV. That puts (+1/−1) 1.17 eV below HSE06's conduction-band bottom.", "At a charge of +1, it has 1 S at 1.38 Å. At a charge of −1, it has 3 Tb at 2.23 Å and 4 S at 2.51 to 2.63 Å."]}, "run_times": {"this_property": ["Our DFT code, r²SCAN DFPT permittivity and Born charges with their ground state (4 atoms, 108 k-points, 256-point k-mesh for the field's response in a reduced basis, 400-point k-mesh for the sum of the electric susceptibility): 77 s on 4 vCPUs (AMD EPYC).", "Our DFT code, RPA@r²SCAN dielectric matrix at one q-point with its ground state (4 atoms, 4 k-points, 921 empty bands, 150 eV screening cutoff): 7 s on 16 vCPUs (Intel Xeon).", "Our DFT code, DD-RSH-CAM single point (4 atoms, 108 k-points): 13 s on 16 vCPUs (Intel Xeon).", "Our DFT code, r²SCAN single point, 2 runs (4 atoms): 6 s (108 k-points) and 8 s (400 k-points) on 4 vCPUs (AMD EPYC).", "Our DFT code, r²SCAN single point with band energies, 3 runs (4 atoms): from 5 s (108 k-points, bands at 8 k-points) to 7 s (196 k-points, bands at 4 k-points) on 4 vCPUs (AMD EPYC), summing to 19 s.", "Our DFT code, HSE06 single point (4 atoms, 108 k-points): 12 s on 16 vCPUs (AMD EPYC).", "Our DFT code, r²SCAN DFPT Γ-point phonons, permittivity and Born charges with their ground state (4 atoms, 108 k-points, 256-point k-mesh for the field's response in a reduced basis, 400-point k-mesh for the sum of the electric susceptibility): 2.7 min on 4 vCPUs (AMD EPYC).", "pydefect, finite-size charge corrections, 20 runs: 2 to 3 s each on 4 vCPUs, summing to 49 s.", "Its runs, timed or not, include those on the perfect crystal, and the semilocal search for the defect's structures."]}}